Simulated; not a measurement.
{"reaction": "[Pb(HO₂)(H₂O₂)(OH)(H₂O)] + HO₂⁻ ⇌ [Pb(HO₂)₃]⁻ + 2 H₂O", "what": "Binding of HO₂⁻, to give Pb(II) with 3 × peroxide, at a net charge of −1", "ligand": {"name": "peroxide", "as_a_neutral_molecule": "H₂O₂", "SMILES_without_its_movable_protons,_and_with_its_donors_numbered": "[O-:1][O-:2]"}, "about": "An equilibrium in water at 25 °C and infinite dilution, of the sort that decides what wet etches, cleans and polishes dissolve and keep in solution. A complex here has one central atom, and is given in its lowest form found, with whatever number of bound waters that has. Ions and ligands are crossed to fill series, so many of these species would really precipitate, polymerise or react further, or form too slowly to be seen, and none of that is considered.", "series": ["Binding of HO₂⁻, to give M(II) with 3 × peroxide, at a net charge of −1", "Binding of L, with a charge of −1, to give Pb(II) with 3 × L, at a net charge of −1", "Binding of HO₂⁻, to give Pb(II) with n × peroxide, at a net charge of +2 − n"], "method": {"solvent": "There are two models of the water, both inside a continuum. The fuller one gives each solute 12 explicit outer waters, beyond any that are bound to its centre. The other has no outer waters. The continuum has no hydrogen bonds, and hydrates small or highly charged ions too weakly, so without outer waters a reaction that neutralises charge is often too favourable by many powers of ten.", "structures": "The learned potential OrbMol-v2, with a cheap continuum and corrections from DFT, searched the number of bound waters, the donors, the protons' places, the shape and the conformation. The lowest forms were then relaxed in B3LYP-D4 by PySCF, in C-PCM water with SMD's radii, with def2-SVP on H to F, def2-TZVP on heavier atoms (less the main groups' f functions), and diffuse functions on N, chalcogens and halogens. They were ranked by their free energy in ωB97M-V, the main method, less 8 kJ/mol for each bound water, which is our estimate of its gain from outer waters. The lowest was given outer waters, as were any close second and any likely form with one or two more bound waters, which may last only among outer ones. The lowest of those was then taken, by that method and the potential's vibrations, or by DFT's own where those were in doubt. It's used in every method. The model with no outer waters uses the form from which that cluster was begun, which needn't be its own lowest. Except under its clusters, a species is described below as it is with no outer waters.", "outer_waters": "The learned potential searched about 250 arrangements of the outer waters on that form, and B3LYP-D4 relaxed the whole of the likeliest cluster in which the solute keeps its protons and ligands. Its vibrations are from one-sided differences of DFT's forces, less the potential's estimate of their anharmonic error. A solute X has the chemical potential of X(H₂O)₁₂, less that of (H₂O)₁₂ at a twelfth of the liquid's concentration. One minimum so stands for the liquid's many arrangements. Bound waters may come off as it relaxes, which leaves more than 12 outer ones, and those further ones are subtracted at water's own chemical potential. The solute's conformation isn't searched again among the waters, so it may keep an inner hydrogen bond that they would really open. A free ligand, or an ion with only water's ligands, usually has the mean of two or three independent searches. Any CCSD(T) value with outer waters is ωB97M-V's, plus what CCSD(T) changes in the reaction without them, in which each proton is for this counted as H₃O⁺ less H₂O. There is none if a species has another form among the waters.", "free_energies": "All methods share the terms for nuclear motion: a rigid rotor with B3LYP-D4's unscaled harmonic vibrations, from differences of its forces, with Grimme's free-rotor entropy for modes under about 100 cm⁻¹. Small imaginary wavenumbers, which waters' nearly free turns often give, count as real. The terms include the spin's multiplicity and the symmetry number, which for a complex and its clusters is that of its donors on the nearest ideal polyhedron, halved if it's chiral and its ligand isn't. A linear complex has the whole molecule's, if that is larger. Other forms, conformers and orbital degeneracy aren't counted. Solutes are at 1 mol/L, and water is the pure liquid.", "energies": "Final energies are single points by PySCF, in the def2-TZVPD basis with density fitting, in SMD's continuum of water at 25 °C, with SMD18's radii for Br and I and at least 2 Å for each metal. Elements past Kr have def2's scalar-relativistic core potentials, and there is no other relativity, no spin–orbit coupling and no counterpoise correction. The second continuum is C-PCM, with 1.2 times the van der Waals radii (1.32 Å for H, and at least 2.4 Å for metals) and no surface tensions. The values in a vacuum are on the same structures. There most ions with two or more negative charges don't bind their last electrons, which only the basis holds in. CCSD(T) is a composite estimate of its basis limit in a vacuum, with ωB97M-V's solvation energy added: Hartree–Fock in quadruple zeta, MP2's correlation extrapolated from triple and quadruple zeta (both by PySCF), and Psi4's DLPNO-CCSD(T) less its local MP2 in triple zeta, with its normal cut-offs, but for a tight one on pairs and looser ones on triples. The bases are jun-cc-pV(n+d)Z for H, B to F and Al to Cl, cc-pwCVnZ for the d block, and aug-cc-pwCVnZ less its highest diffuse shell for the heavier p block, with core potentials from Cu on. The d block's outer cores and the heavier p block's d shells are correlated, and other cores are frozen. On 14 small reactions of ours, the local approximation was 0.014 eV (0.6% of their mean size) from canonical CCSD(T) on average, and at most 0.04 eV (3%), and bound every complex a little too weakly.", "water": "With outer waters, a water molecule's chemical potential is the step from (H₂O)₁₂ to (H₂O)₁₃, by the means of about 16 searches of each. Without them, it's that of one molecule in the continuum, at 55.34 mol/L.", "properties": "Charges, spins and Wiberg's bond orders are of ωB97M-V's orbitals in SMD, in intrinsic atomic orbitals that are built on the free atoms' Hartree–Fock orbitals. The frontier levels are that calculation's too, where the lowest empty one is often a diffuse state, and the dipole is about the centre of mass.", "tests": "Of 464 species that were searched again with twice the starts, 13 came out over 14 kJ/mol lower with outer waters, which is 2.5 powers of ten in a constant, and 13 as much higher. The largest fall was 25 kJ/mol. Of 925 searches of outer waters on ions that had several, 1 ended over 25 kJ/mol above their middle one, or the lower of two. Such a stray is left out, but wouldn't be noticed in a complex with a ligand, which nearly always has only one. In 189 reactions with no outer waters, ωB97M-V/def2-QZVPPD was 2.9 kJ/mol from the main method on average (4.2% of their free energies' mean size). In 189 reactions with no outer waters, ωB97M-V by Psi4 was 0.9 kJ/mol from the main method on average (1.3% of their free energies' mean size).", "runs": "The runs below include those on rival forms, whose warnings needn't apply to the forms that are used."}, "results": [{"model": "with 12 outer waters", "equation": "[Pb(HO₂)(H₂O₂)(OH)(H₂O)] + HO₂⁻ ⇌ [Pb(HO₂)₃]⁻ + 2 H₂O", "known_error": "Against 553 binding constants that were measured, or follow from measured constants, ωB97M-V's values with 12 outer waters were 2.5 powers of ten off on average (50% of their mean size), with a mean error of +1.8. The other methods' average misses were: PBE0-D3(BJ) 3.3, r²SCAN-D4 2.9, CCSD(T) 2.5 (on 131). Between like-charged cases that differ only in the ion or the ligand, the 2741 changes were off by 67% of their measured mean size, and 92% of the 1754 of a power of ten or more had the right sign. Within one oxidation state, the 2708 changes were off by 67% of their measured mean size, and 92% of the 1736 of a power of ten or more had the right sign. The check of ωB97M-V, whose marks were 2 powers of ten, 50% and 85%, was missed. For the 172 with a ligand that we class, like this one, as binding by two donors, the mean error was +2.3, with a standard deviation of 1.8. For the 16 with this case's charges, the mean error was −0.1, with a standard deviation of 2.0. For the 24 with this ion, the mean error was +0.6, with a standard deviation of 2.6. Too few have this ligand to give an error for those.", "scatter": "Independent searches of one solute's outer waters scatter by about 6 kJ/mol, which here is a standard deviation of about 1.5 in the value.", "log₁₀ K of binding": {"ωB97M-V": 2.1, "PBE0-D3(BJ)": 2.4, "r²SCAN-D4": 1.6}, "agreement": "The 3 methods agree in sign, and span 0.8, or 38% of ωB97M-V's value. They share the structures and the model of the water, whose errors aren't in that spread."}, {"model": "with no outer waters", "equation": "[Pb(HO₂)(H₂O₂)(OH)] + HO₂⁻ ⇌ [Pb(HO₂)₃]⁻ + H₂O", "known_error": "Against 553 binding constants that were measured, or follow from measured constants, ωB97M-V's values with no outer waters were 9.3 powers of ten off on average (185% of their mean size), with a mean error of +9.3. The other methods' average misses were: PBE0-D3(BJ) 10.0, r²SCAN-D4 10.1, LC-ωPBE-D3(BJ) 10.4, CCSD(T) 9.1 (on 188). Between like-charged cases that differ only in the ion or the ligand, the 2741 changes were off by 121% of their measured mean size, and 93% of the 1754 of a power of ten or more had the right sign. Within one oxidation state, the 2708 changes were off by 120% of their measured mean size, and 93% of the 1736 of a power of ten or more had the right sign. The check of ωB97M-V, whose marks were 2 powers of ten, 50% and 85%, was missed. For the 172 with a ligand that we class, like this one, as binding by two donors, the mean error was +9.8, with a standard deviation of 4.6. For the 16 with this case's charges, the mean error was +8.7, with a standard deviation of 4.2. For the 24 with this ion, the mean error was +7.2, with a standard deviation of 5.2. Too few have this ligand to give an error for those.", "log₁₀ K of binding": {"ωB97M-V": 10.0, "PBE0-D3(BJ)": 10.9, "r²SCAN-D4": 12.8, "LC-ωPBE-D3(BJ)": 9.8, "CCSD(T)": 12.0}, "agreement": "The 5 methods agree in sign, and span 3.0, or 30% of ωB97M-V's value. They share the structures and the model of the water, whose errors aren't in that spread.", "in_another_continuum": {"ωB97M-V in C-PCM": 14.3}}], "free_energy's_parts_kJ_per_mol": {"ωB97M-V energy in a vacuum": -251.7, "ωB97M-V SMD solvation": 163.2, "B3LYP-D4 nuclear motion, with spin and symmetry": 31.5, "total with no outer waters": -57.0, "ωB97M-V change to the model with outer waters": 45.1, "total with 12 outer waters": -11.9}, "species": [{"species": "[Pb(HO₂)(H₂O₂)(OH)]", "spin": "singlet", "coordination_number": 3, "shape": "distorted trigonal pyramidal", "bonds_to_the_centre": [{"donor": "O of HO₂", "B3LYP-D4_lengths_Å": [2.268], "ωB97M-V_bond_orders": [0.5]}, {"donor": "OH of H₂O₂", "B3LYP-D4_lengths_Å": [2.697], "ωB97M-V_bond_orders": [0.17]}, {"donor": "OH", "B3LYP-D4_lengths_Å": [2.27], "ωB97M-V_bond_orders": [0.51]}], "ωB97M-V_charges_e": {"Pb": 1.3, "HO₂": -0.69, "H₂O₂": -0.05, "OH": -0.56}, "the_ligands'_movable_protons_are_on": {"O": 2, "O, bound to the centre": 1}, "most_positive_proton": {"on": "O", "ωB97M-V_charge_e": 0.43, "B3LYP-D4_bond_length_Å": 0.976}, "ωB97M-V_levels_eV": {"highest filled": -9.115, "lowest empty": 0.469}, "ωB97M-V_dipole_D": 12.36, "ωB97M-V_SMD_solvation_energy_kJ_per_mol": -165.8, "CCSD_T1_diagnostic": 0.0185, "B3LYP-D4_zero_point_energy_kJ_per_mol": 146.7, "symmetry_number": 0.5, "searched": {"relaxations by the learned potential": 528, "constitutions ranked by DFT": 75, "forms that DFT began to relax": 17}, "other_forms": [{"form": "[Pb(HO₂)₂(H₂O)]", "spin": "singlet", "shape": "trigonal pyramidal", "donors": {"O of HO₂": 2, "H₂O": 1}, "the_ligands'_movable_protons_are_on": {"O": 2}, "free_energy_above_it_with_no_outer_waters_kJ_per_mol": {"ωB97M-V": -0.9, "PBE0-D3(BJ)": 1.2, "r²SCAN-D4": -0.5, "LC-ωPBE-D3(BJ)": 1.6}}, {"form": "[Pb(HO₂)₂(H₂O)₂]", "spin": "singlet", "shape": "seesaw", "donors": {"O of HO₂": 2, "H₂O": 2}, "the_ligands'_movable_protons_are_on": {"O": 2}, "free_energy_above_it_with_no_outer_waters_kJ_per_mol": {"ωB97M-V": 10.4, "PBE0-D3(BJ)": 11.3, "r²SCAN-D4": 4.9, "LC-ωPBE-D3(BJ)": 16.9}}], "forms_compared_with_outer_waters": {"about": "Each is from its own search, and as DFT left it. Their free energies are by ωB97M-V and the learned potential's vibrations, and are unsure by about 10 kJ/mol. ", "forms": [{"form": "[Pb(HO₂)(H₂O₂)(OH)(H₂O)]", "spin": "singlet", "shape": "seesaw", "donors": {"O of HO₂": 1, "OH of H₂O₂": 1, "OH": 1, "H₂O": 1}, "the_ligands'_movable_protons_are_on": {"O": 2, "O, bound to the centre": 1}, "free_energy_kJ_per_mol": 0}, {"form": "[Pb(HO₂)₂(H₂O)₂]", "spin": "singlet", "shape": "seesaw", "donors": {"O of HO₂": 2, "H₂O": 2}, "the_ligands'_movable_protons_are_on": {"O": 2}, "free_energy_kJ_per_mol": 4}, {"form": "[Pb(HO₂)₂(H₂O)]", "spin": "singlet", "shape": "trigonal pyramidal", "donors": {"O of HO₂": 2, "H₂O": 1}, "the_ligands'_movable_protons_are_on": {"O": 2}, "free_energy_kJ_per_mol": 11}]}, "its_clusters_with_outer_waters": [{"its_form_in_this_cluster": {"form": "[Pb(HO₂)(H₂O₂)(OH)(H₂O)]", "spin": "singlet", "shape": "seesaw", "donors": {"O of HO₂": 1, "OH of H₂O₂": 1, "OH": 1, "H₂O": 1}, "the_ligands'_movable_protons_are_on": {"O": 2, "O, bound to the centre": 1}}, "hydrogen_bonds_given_to_the_outer_waters": 3, "hydrogen_bonds_taken_from_them": 5, "ωB97M-V_charge_on_them_e": -0.14, "B3LYP-D4_bonds_to_the_centre_Å": {"O of HO₂": [2.332], "OH of H₂O₂": [2.791], "OH": [2.318], "H₂O": [2.555]}, "ωB97M-V_chemical_potential_less_that_with_no_outer_waters_kJ_per_mol": -9.5}]}, {"species": "HO₂⁻", "spin": "singlet", "the_ligands'_movable_protons_are_on": {"O": 1}, "most_positive_proton": {"on": "O", "ωB97M-V_charge_e": 0.394, "B3LYP-D4_bond_length_Å": 0.971}, "ωB97M-V_most_negative_donor's_charge_e": -0.85, "ωB97M-V_levels_eV": {"highest filled": -8.121, "lowest empty": 1.699}, "ωB97M-V_dipole_D": 3.72, "ωB97M-V_SMD_solvation_energy_kJ_per_mol": -365.7, "CCSD_T1_diagnostic": 0.021, "B3LYP-D4_zero_point_energy_kJ_per_mol": 34.9, "symmetry_number": 1, "searched": {"relaxations by the learned potential": 88, "constitutions ranked by DFT": 1, "forms that DFT began to relax": 3}, "its_clusters_with_outer_waters": [{"hydrogen_bonds_given_to_the_outer_waters": 1, "hydrogen_bonds_taken_from_them": 5, "ωB97M-V_charge_on_them_e": -0.4, "ωB97M-V_chemical_potential_less_that_with_no_outer_waters_kJ_per_mol": -34.4}, {"hydrogen_bonds_given_to_the_outer_waters": 1, "hydrogen_bonds_taken_from_them": 5, "ωB97M-V_charge_on_them_e": -0.4, "ωB97M-V_chemical_potential_less_that_with_no_outer_waters_kJ_per_mol": -32.3}, {"hydrogen_bonds_given_to_the_outer_waters": 1, "hydrogen_bonds_taken_from_them": 4, "ωB97M-V_charge_on_them_e": -0.36, "ωB97M-V_chemical_potential_less_that_with_no_outer_waters_kJ_per_mol": -36.6}]}, {"species": "[Pb(HO₂)₃]⁻", "spin": "singlet", "coordination_number": 3, "shape": "distorted trigonal pyramidal", "bonds_to_the_centre": [{"donor": "O of HO₂", "B3LYP-D4_lengths_Å": [2.352, 2.353, 2.354], "ωB97M-V_bond_orders": [0.42, 0.42, 0.42]}], "ωB97M-V_charges_e": {"Pb": 1.23, "HO₂, on average": -0.74}, "the_ligands'_movable_protons_are_on": {"O": 3}, "most_positive_proton": {"on": "O", "ωB97M-V_charge_e": 0.368, "B3LYP-D4_bond_length_Å": 1.005}, "ωB97M-V_levels_eV": {"highest filled": -8.88, "lowest empty": 0.718}, "ωB97M-V_dipole_D": 15.42, "ωB97M-V_SMD_solvation_energy_kJ_per_mol": -337.5, "CCSD_T1_diagnostic": 0.0207, "B3LYP-D4_zero_point_energy_kJ_per_mol": 130.6, "symmetry_number": 3, "searched": {"relaxations by the learned potential": 440, "constitutions ranked by DFT": 46, "forms that DFT began to relax": 15}, "B3LYP-D4_harmonic_wavenumbers_cm⁻¹": "91 92 117 190 193 210 250 253 287 349 355 395 846 851 866 914 915 920 1506 1523 1527 3031 3072 3077", "B3LYP-D4_atoms_Å": "Pb 0.000 0.000 0.000; O 0.365 0.336 -2.300; O -0.905 0.316 -3.028; O -2.181 -2.040 -1.084; O -2.108 -0.595 -0.863; O 0.976 -2.221 -2.051; O 0.424 -2.206 -0.696; H -1.536 -0.035 -2.328; H 0.823 -1.273 -2.345; H -1.219 -2.312 -0.979", "forms_compared_with_outer_waters": {"about": "Each is from its own search, and as DFT left it. Their free energies are by ωB97M-V and B3LYP-D4's vibrations, since the learned potential's were in doubt here.", "forms": [{"form": "[Pb(HO₂)₃]⁻", "spin": "singlet", "shape": "trigonal pyramidal", "donors": {"O of HO₂": 3}, "the_ligands'_movable_protons_are_on": {"O": 3}, "free_energy_kJ_per_mol": 0}, {"form": "[Pb(HO₂)₃(H₂O)]⁻", "spin": "singlet", "shape": "seesaw", "donors": {"O of HO₂": 3, "H₂O": 1}, "the_ligands'_movable_protons_are_on": {"O": 3}, "free_energy_kJ_per_mol": 5}]}, "its_clusters_with_outer_waters": [{"hydrogen_bonds_given_to_the_outer_waters": 2, "hydrogen_bonds_taken_from_them": 9, "ωB97M-V_charge_on_them_e": -0.48, "B3LYP-D4_bonds_to_the_centre_Å": {"O of HO₂": [2.349, 2.356, 2.399]}, "ωB97M-V_chemical_potential_less_that_with_no_outer_waters_kJ_per_mol": -7.8}], "the_first_cluster's_B3LYP-D4_atoms_Å": "Pb 0.000 0.000 0.000; O 0.027 1.931 -1.349; O -0.984 2.895 -0.954; O -2.832 0.981 -1.210; O -2.341 0.106 -0.156; O 1.268 -0.883 -2.888; O 0.094 -1.184 -2.085; H -1.809 2.358 -1.090; H 1.012 -0.029 -3.341; H -2.684 0.427 -2.030; O -0.336 2.511 1.684; H -0.637 2.838 0.805; H 0.619 2.753 1.741; O 0.456 -3.688 -1.358; H 0.342 -2.727 -1.637; H 1.217 -3.689 -0.758; O 0.520 1.487 -3.904; H 1.358 1.991 -4.006; H 0.215 1.736 -2.986; O -3.514 -2.216 -0.991; H -2.957 -2.969 -0.686; H -3.098 -1.414 -0.585; O -1.897 -4.341 -0.161; H -1.007 -4.121 -0.544; H -1.772 -4.311 0.799; O 2.610 2.514 -1.026; H 1.621 2.423 -1.126; H 2.918 1.575 -1.029; O -2.323 -0.810 -3.149; H -2.809 -1.474 -2.613; H -1.375 -0.944 -2.865; O 3.292 -0.162 -1.205; H 2.566 -0.476 -1.804; H 3.164 -0.650 -0.377; O -2.333 2.566 3.510; H -1.544 2.591 2.910; H -1.998 2.221 4.351; O 2.934 2.962 -3.757; H 3.717 2.472 -4.052; H 2.922 2.854 -2.775; O 2.367 3.123 1.649; H 2.884 2.477 2.153; H 2.547 2.909 0.699; O -5.327 1.635 -0.057; H -4.559 1.444 -0.636; H -4.982 1.365 0.821; O -3.780 0.618 2.083; H -3.203 0.440 1.294; H -3.296 1.295 2.607"}], "run_times": ["a search by a learned potential (OrbMol-v2, with a cheap continuum), with single points by B3LYP-D4 in C-PCM water in PySCF, 3 runs (3 to 19 atoms): 18 to 242 s each on 8 vCPUs (AMD EPYC).", "relaxation of the likeliest forms by B3LYP-D4 in C-PCM water, in PySCF, 4 runs (16 to 19 atoms): 292 to 421 s each on 8 vCPUs (AMD EPYC, Intel Xeon).", "a search by a learned potential (OrbMol-v2, with a cheap continuum), with single points and forces by B3LYP-D4 in C-PCM water in PySCF, 2 runs (16 to 22 atoms): 270 to 559 s each on 8 vCPUs (AMD EPYC, Intel Xeon).", "relaxation of the likeliest forms by B3LYP-D4 in C-PCM water, in PySCF, 3 runs (3 to 10 atoms): 17 to 152 s each on 4 vCPUs (AMD EPYC).", "vibrations by B3LYP-D4 in C-PCM water, in PySCF, 5 runs (3 to 10 atoms): 5 to 239 s each on 4 vCPUs (AMD EPYC).", "def2-TZVPD single points in PySCF, in four functionals in SMD water, and in ωB97M-V also in C-PCM and a vacuum, 12 runs (3 to 13 atoms): 11 to 245 s each on 4 vCPUs (AMD EPYC, Intel Xeon).", "vibrations by B3LYP-D4 in C-PCM water, in PySCF (13 atoms): 158 s on 16 vCPUs (AMD EPYC).", "a search for forms with more bound waters by a learned potential (OrbMol-v2, with a cheap continuum), with single points by B3LYP-D4 in C-PCM water in PySCF, 2 runs (16 atoms): 49 to 67 s each on 8 vCPUs (AMD EPYC, Intel Xeon).", "a search of outer waters by a learned potential (OrbMol-v2, with a cheap continuum), 9 runs (39 to 49 atoms): 526 to 992 s each on 32 vCPUs (AMD EPYC, Intel Xeon).", "relaxation with outer waters by B3LYP-D4 in C-PCM water, in PySCF, 9 runs (39 to 49 atoms): 289 to 906 s each on 16 vCPUs (AMD EPYC, Intel Xeon).", "def2-TZVPD single points in PySCF, in three functionals in SMD water, 6 runs (46 to 49 atoms): 747 to 1,207 s each on 16 vCPUs (AMD EPYC, Intel Xeon).", "vibrations with outer waters by B3LYP-D4 in C-PCM water, in PySCF, 9 runs (39 to 49 atoms): 663 to 1,817 s each on 32 vCPUs (AMD EPYC, Intel Xeon).", "def2-TZVPD single points in PySCF, in three functionals in SMD water, 3 runs (39 atoms): 1,070 to 1,214 s each on 8 vCPUs (AMD EPYC).", "a search by a learned potential (OrbMol-v2, with a cheap continuum), with single points by B3LYP-D4 in C-PCM water in PySCF (19 atoms): 203 s on 16 vCPUs (AMD EPYC).", "a search by a learned potential (OrbMol-v2, with a cheap continuum), with single points and forces by B3LYP-D4 in C-PCM water in PySCF (22 atoms): 654 s on 16 vCPUs (AMD EPYC)."]}